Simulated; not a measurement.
{"formula": "Li3LuP2", "space_group": "P-3m1", "property": "refractive index and optical absorption", "method": {"name": "r²SCAN by independent particles, moved to HSE06's gap, without excitons, local fields, phonons or spin–orbit coupling", "program": "dft", "known_error": "In our tests on 54 crystals with direct gaps over 1.2 eV, it missed the refractive index measured below the gap by 3% on average, while Abbe numbers were about a quarter too high, and absorption near the edge was often only half the measured."}, "caution": "Some of these results are doubtful; see the notes after them.", "values": {"refractive_index_at_long_wavelengths": 3.1, "electronic_permittivity": 9.62, "refractive_index_at_589_nm": 4.01, "refractive_index_at_589_nm_by_polarisation": {"across c": 3.91, "along c": 4.23}, "birefringence_at_long_wavelengths": 0.007, "birefringence_at_589_nm": 0.319, "abbe_number": null, "onset_of_direct_absorption_at_1_per_μm_eV": 2.01, "onset_above_band_gap_eV": 1.21, "onset_of_direct_absorption_at_10_per_μm_eV": 2.21, "direct_absorption_at_589_nm_per_μm": 7.3, "efficiency_of_an_ideal_solar_cell_0.5_μm_thick_by_direct_absorption_percent": 6.4}, "structure": {"cell": {"a": 4.055, "c": 6.5}, "sites": [["Li", "1a", 0, 0, 0], ["Li", "2d", "1/3", "2/3", 0.1493], ["Lu", "1b", 0, 0, 0.5], ["P", "2d", "1/3", "2/3", 0.7473]], "relaxed_in": "r²SCAN", "starting_structure": "a calculated one, made by putting other elements into a structure from the Materials Project or the Crystallography Open Database and relaxing it with the learned potential PET-OMat"}, "ground_state": {"method": "r²SCAN", "program": "dft", "energy_above_hull_meV_per_atom": 7, "magnetic_order": "none"}, "notes_on_the_results": {"notes": ["Every transition is moved up by 0.35 eV, which makes the least direct gap 2.01 eV, as in HSE06. The band gap in HSE06 is 0.80 eV, and without phonons nothing is absorbed between the two.", "The transition across r²SCAN's least direct gap, at L, is allowed: its Kane energy 2|p|²/m is 2.33 eV, as a mean over polarisations (1.1 across c and 4.7 along c).", "The polarisations' onsets lie close together: their spread, from where one reaches 1 per μm to where all do, is 0.01 eV.", "Up to 9 eV, the mean ε₂, smoothed by 0.1 eV, has peaks of 13 at 3.1 eV, 10 at 3.8 eV and 11 at 6.0 eV.", "Light of 589 nm lies above the direct gap, so the index there is the real part of a complex one, which we haven't tested and which can change fast with the wavelength. The mean index rises by 0.2029 from 656 to 486 nm, for an Abbe number of 14.8, which doesn't count, since the crystal absorbs at or near those wavelengths.", "Sunlight (AM1.5G) offers 54.5 mA/cm² above the band gap of 0.80 eV, of which a film 500 nm thick on a mirror, with no reflection at its front, absorbs 14.3 by direct transitions. With only the radiative loss of a perfect absorber with that gap, a film's efficiency would be 6.4%. With so indirect a gap a real film also absorbs with a phonon's help, as silicon does, and could be far more efficient.", "The onsets share the error of HSE06's gap. In our tests on 27 semiconductors to which it gave under 1 eV, HSE06 missed the measured gap by 0.2 eV on average.", "The remaining notes are on the crystal's structure and ground state.", "At its size, the gap in r²SCAN is typically 20 to 40% too narrow, by our tests, and can be under half the real one."]}, "run_times": {"this_property": ["HSE06 single point with band energies (6 atoms, 196 k-points, bands at 1 k-point): 6 s on 16 vCPUs (AMD EPYC).", "r²SCAN single point with independent-particle optics (6 atoms, 450 k-points, 47 bands, k·p interpolation between the k-points): 19 s on 4 vCPUs (AMD EPYC).", "r²SCAN single point with independent-particle optics (6 atoms, 450 k-points, 1 k-point for the optics, 15 empty bands): 7 s on 4 vCPUs (AMD EPYC).", "Together these used 3.3 vCPU-minutes."]}}